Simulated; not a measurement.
{"formula": "LiAcPt2Sn2", "space_group": "P-3m1", "property": "electric field gradients and quadrupole couplings", "method": {"name": "r²SCAN", "program": "dft", "known_error": "These runs use's own PAW data, which differ from the ground state's."}, "notes": ["The gradients are for atoms at rest. Vzz is the tensor's principal value of largest size. A coupling is the size of eQVzz/h, for the isotope's tabulated quadrupole moment Q (Stone, IAEA, INDC(NDS)-0833, 2021).", "Spin–orbit coupling is left out, which can move the gradients at and beside Pt and Sn. In our tests it moved some heavy elements' by next to nothing, and Bi's in Bi₂Se₃ by over half.", "We haven't compared a gradient at Ac and Pt with measurement, so the known error doesn't cover it."], "caution": "Some of these results are doubtful; see the notes after them.", "structure": {"cell": {"a": 4.597, "c": 7.374}, "sites": [["Li", "1a", 0, 0, 0], ["Ac", "1b", 0, 0, 0.5], ["Pt", "2d", "1/3", "2/3", 0.2077], ["Sn", "2d", "1/3", "2/3", 0.8293]], "relaxed_in": "r²SCAN", "starting_structure": "a calculated one from the Alexandria database"}, "values": {"sites": {"Li": {"Vzz_1e21_V_per_m2": 0.02}, "Ac": {"Vzz_1e21_V_per_m2": -13.6, "asymmetry": 0.0}, "Pt": {"Vzz_1e21_V_per_m2": 12.3, "asymmetry": 0.0, "Vzz_axis": "along c (towards a neighbouring Sn)"}, "Sn": {"Vzz_1e21_V_per_m2": 11.0, "asymmetry": 0.0}}}, "ground_state": {"method": "r²SCAN", "program": "dft", "energy_above_hull_meV_per_atom": 0, "magnetic_order": "none"}, "notes_on_the_results": {"notes": ["By Löwdin's projections in the DFT code, Pt's d orbitals hold 9.08 electrons, and dxy + dx²−y² − (dxz + dyz)/2 − dz² is 0.00, with z along the axis of Vzz. These counts move charge from anions to cations, so they compare only between sites with like neighbours, and to about 0.03 electron. A positive imbalance makes Vzz more positive, but uneven p orbitals, which aren't counted, often outweigh it.", "The gradient at Pt is what is left of large parts that cancel.", "At Li, Ac and Sn, a coarser mesh of k-points may change the gradient by up to a quarter, or by 0.04 × 10²¹ V/m² where it is small.", "At Li the asymmetry comes out as 0.00, and 7Li's coupling and highest NQR line as 0.018 and 0.009 MHz. Only Vzz is given as a value, and it shows only that the gradient is near zero, since in a metal so small a one may be mostly the k-mesh's noise."]}, "run_times": {"this_property": ["r²SCAN single point with electric field gradients (6 atoms, 3,564 k-points): 84 s on 4 vCPUs (Intel Xeon).", "r²SCAN single point with electric field gradients on a coarser k-mesh as a check (6 atoms, 1,728 k-points): 29 s on 4 vCPUs (Intel Xeon).", "r²SCAN single point (6 atoms, 847 k-points): 29 s on 4 vCPUs (Intel Xeon).", "Together these used 9.5 vCPU-minutes."]}}